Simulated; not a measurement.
{"formula": "Sr10Cu5WMo4O30", "space_group": "C2/m", "property": "magnetic ground state among collinear orders", "method": {"name": "r²SCAN", "program": "dft", "known_error": "On insulators without a U in our tests, it told rightly whether a magnet has a net moment or is an antiferromagnet in 124 of 135, missed measured ordered moments by 0.4 μB on average, and gave an order to 9 of 22 that really have none. Its competing phases and elements may have used any of our builds. Put on one zero, their energies agreed within 0.13 meV per atom in nine of ten, but about one magnetic run in fifty ended in another state."}, "notes": ["The moments are spins alone, and a site's is that within a sphere whose radius is about 0.4 of its atom's shortest bond.", "A label such as Cu1 counts that element's sites, in the structure's order.", "The values with spin–orbit coupling rest on a further run, with no atom moved and the spins started along c. All the others leave it out."], "caution": "Some of these results are doubtful; see the notes after them.", "structure": {"cell": {"a": 7.61, "b": 8.522, "c": 19.402, "beta": 101.3}, "sites": [["Sr", "4g", 0, 0.25, 0], ["Sr", "8j", 0.0999, 0.25, 0.1998], ["Sr", "8j", 0.1997, 0.2499, 0.3994], ["Cu", "2c", 0, 0, 0.5], ["Cu", "4i", 0.2, 0, 0.9001], ["Cu", "4i", 0.3998, 0, 0.2997], ["W", "2d", 0, 0.5, 0.5], ["Mo", "4i", 0.1002, 0, 0.7001], ["Mo", "4i", 0.3, 0, 0.0999], ["O", "4h", 0, 0.275, 0.5], ["O", "4i", 0.0434, 0, 0.0814], ["O", "4i", 0.0968, 0, 0.6013], ["O", "4i", 0.1034, 0, 0.7991], ["O", "4i", 0.1564, 0, 0.3183], ["O", "4i", 0.2434, 0, 0.4812], ["O", "4i", 0.2968, 0, 0.001], ["O", "4i", 0.3031, 0, 0.1988], ["O", "4i", 0.3567, 0, 0.7187], ["O", "4i", 0.4435, 0, 0.8816], ["O", "4i", 0.4972, 0, 0.401], ["O", "8j", 0.1001, 0.2249, 0.7002], ["O", "8j", 0.2001, 0.2751, 0.9001]], "relaxed_in": "r²SCAN", "starting_structure": "a calculated one from the Materials Project"}, "values": {"magnetic_order": "antiferromagnetic", "kind_of_order_is_decided_in_this_method": true, "net_moment_μB_per_formula_unit": 0.0, "site_moments_μB": {"Cu1": [0.67, -0.67], "Cu2": [0.66, -0.66], "Cu3": [0.66, -0.66], "O2": [0.05, -0.05], "O3": [0.06, -0.06], "O4": [0.06, -0.06], "O5": [0.05, -0.05], "O6": [0.05, -0.05], "O7": [0.06, -0.06], "O8": [0.06, -0.06], "O9": [0.05, -0.05], "O10": [0.05, -0.05], "O11": [0.06, -0.06]}, "with_spin_orbit": {"sizes_of_spin_moments_μB": {"Cu": 0.66}}, "without_it_on_the_same_k_points": {"sizes_of_spin_moments_μB": {"Cu": 0.66}}, "list_of_orders": [{"order": "the ground state's order (spins opposed in half of the Cu2–Cu3 pairs at 5.38 Å, half of the Cu2–Cu2 pairs at 5.38 Å and half of the Cu2–Cu3 pairs at 5.71 Å)", "energy_meV_per_magnetic_atom": -32}, {"order": "spins opposed in none of the Cu2–Cu3 pairs at 5.38 Å, all of the Cu2–Cu2 pairs at 5.38 Å and none of the Cu2–Cu3 pairs at 5.71 Å", "energy_meV_per_magnetic_atom": -18.4}, {"order": "spins opposed in none of the Cu2–Cu3 pairs at 5.38 Å, all of the Cu2–Cu2 pairs at 5.38 Å and all of the Cu2–Cu3 pairs at 5.71 Å", "energy_meV_per_magnetic_atom": -18.2}, {"order": "spins opposed in all of the Cu2–Cu3 pairs at 5.38 Å, none of the Cu2–Cu2 pairs at 5.38 Å and all of the Cu2–Cu3 pairs at 5.71 Å", "energy_meV_per_magnetic_atom": -17.2}, {"order": "parallel spins", "energy_meV_per_magnetic_atom": 0}]}, "ground_state": {"method": "r²SCAN", "program": "dft", "energy_above_hull_meV_per_atom": 39}, "notes_on_the_results": {"notes": ["By their coarse meshes of k-points, the list's energies can be several meV off.", "Spins are opposed in half of the Cu2–Cu3 pairs at 5.38 Å and in half of the Cu2–Cu2 pairs at 5.38 Å. The spins form alternating (112) layers, 4.6 Å apart.", "This is the lowest state found from 30 collinear starts. The list's distances and energies, per Cu, are from rougher runs with fewer k-points, on the structure relaxed from parallel spins. With the two compared states relaxed and with the full k-points, this state lies 32 meV per Cu below parallel spins. The list leaves out further states, from −22 up.", "Without a U, the gap in r²SCAN of a compound with moments on an open d shell can be several times too narrow."]}}